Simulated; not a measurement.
{"formula": "CaWO4", "space_group": "I4_1/a", "property": "a calculation that gave no result", "of": {"calculation": "a search for hops corrected by DFT", "settings": {"ion": "Ca", "by": "interstitial", "directions": 3}}, "method": {"name": "a search for hops corrected by DFT, for the crystal as relaxed in r²SCAN", "program": "UPET 0.3.1, and the DFT code"}, "notes": ["The remaining notes are on the crystal's structure and ground state.", "In a wide-gap oxide of Ti, V, Nb, Ta, Mo or W, the gap in r²SCAN is typically 0 to 15% below the measured edge of absorption, by our tests."], "structure": {"origin_choice": 2, "cell": {"a": 5.243, "c": 11.341}, "sites": [["Ca", "4a", 0, 0.25, 0.125], ["W", "4b", 0, 0.25, 0.625], ["O", "16f", 0.1535, 0.0087, 0.711]], "relaxed_in": "r²SCAN", "starting_structure": "a calculated one from the Materials Project"}, "ground_state": {"method": "r²SCAN", "program": "dft", "energy_above_hull_meV_per_atom": 0, "magnetic_order": "none"}, "notes_on_the_results": {"notes": ["No barrier is given for interstitial Ca in all three directions, since one candidate hop's saddle wasn't reached or wasn't sought, and the learned potential's rough energy halfway along it, 2.13 eV in this supercell, leaves open that this hop gives a lower path, once 0.79 eV is allowed for that energy's error. The search ran in the learned potential PET-MAD, in a supercell of 72 atoms that repeats every 10.0 Å, with the crystal's lattice held. The interstitial is made by adding Ca²⁺, against a uniform background charge. As the potential relaxes it in this supercell, without DFT, the interstitial can rest in several forms. Form A is at (0.00, 0.25, 0.40), with 6 O at 2.19 to 2.31 Å, 3 W at 2.95 Å and 3 Ca at 2.97 to 3.23 Å. Form B, which is 0.05 eV higher, is at (0.00, 0.75, 0.14), with 6 O at 2.17 to 2.33 Å, 1 more O at 2.88 Å, 3 W at 2.94 Å and 3 Ca at 2.97 to 3.20 Å. In r²SCAN, form A is the lowest, and form B is 0.03 eV higher. Energies are counted from the interstitial's lowest form, and the potential's values, in the same supercell, are in brackets. Those values, all of the potential's other figures below and the lengths of the hops come from structures that the potential relaxed and DFT didn't. The interstitial's hops calculated in r²SCAN are one from form A to form B, in which 2 atoms move together, by 3.08 and 3.02 Å, with its saddle at 1.59 eV (1.42); one from form A to form B, of 3.70 Å, at 1.67 eV (1.50). The potential's own energies, on structures that it relaxed and DFT didn't, give 1.50 eV in this supercell. Taken as they stand, DFT's give a path in all three directions at 1.67 eV. That figure is at best an upper limit, and doesn't count as a value. The path also needs 1 other kind of hop, with a lower saddle, which only the potential calculated. In the supercell the potential has 0.45 eV for the saddle that limits its own easiest path, and on the same structures, with no atom moved, a second potential, PET-OMat, has 0.75 eV.", "The remaining notes are on the crystal's structure and ground state.", "The crystal's relaxation began in space group C2/c with 12 atoms in the primitive cell, and ended within 0.03 Å of the higher symmetry of space group I4_1/a.", "An estimate puts this formula's other structure higher. It rests on a stored DFT result in the DFT code's r²SCAN+rVV10, shifted by a fit to the scale of the DFT code's r²SCAN. Only the shift depends on a structure that a learned potential relaxed."]}, "run_times": {"this_calculation": ["The learned potential PET-MAD, relaxations and nudged elastic bands for an interstitial's hops, then single points of the smaller cell in PET-OMat (73 atoms, at least 20 paths, minima and saddles relaxed again with 289 atoms): 3.0 h on 16 vCPUs (Intel Xeon).", "The learned potential PET-MAD, finite-difference Hessian to precondition DFT's steps, 4 runs (73 atoms): 73 to 75 s each on 4 vCPUs (AMD EPYC), summing to 4.9 min.", "r²SCAN single point, 9 runs (73 atoms, 1 k-point, charged cell): 20 to 24 s each on 4 vCPUs (AMD EPYC), summing to 3.4 min.", "Together these used 48 vCPU-hours."]}}